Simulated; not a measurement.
{"formula": "Sc4In3Sn", "space_group": "Pmma", "property": "a calculation that gave no result", "of": {"calculation": "magnetocrystalline anisotropy", "settings": {"functional": "r2SCAN", "self-consistent": false}}, "method": {"name": "magnetocrystalline anisotropy, for the crystal as relaxed in r²SCAN", "program": "dft"}, "notes": ["The remaining notes are on the crystal's structure and ground state.", "r²SCAN can give a metal moments that are too large, or that the real one lacks, and can choose the wrong order."], "caution": "The crystal's structure or ground state is in some doubt; see the notes after the results.", "structure": {"cell": {"a": 10.299, "b": 6.459, "c": 5.378}, "sites": [["Sc", "4g", 0, 0.2502, 0], ["Sc", "4k", 0.25, 0.2505, 0.3507], ["In", "2c", 0, 0, 0.5], ["In", "2e", 0.25, 0, 0.8543], ["In", "2f", 0.25, 0.5, 0.8604], ["Sn", "2d", 0, 0.5, 0.5]], "relaxed_in": "r²SCAN", "starting_structure": "a calculated one from the Alexandria database"}, "ground_state": {"method": "r²SCAN", "program": "dft", "energy_above_hull_meV_per_atom": 62, "magnetic_order": "ferromagnetic", "kind_of_order_is_decided_in_this_method": false}, "notes_on_the_results": {"notes": ["The anisotropy is not settled, since the spins' response to spin–orbit coupling could not be solved.", "The remaining notes are on the crystal's structure and ground state.", "The magnetic order is undecided, since the lowest states are too close to rank with confidence."]}, "run_times": {"this_calculation": ["r²SCAN single point with force-theorem magnetic anisotropy, stopped by an error (16 atoms, 108 k-points, spin-polarised): 43 s on 16 vCPUs (AMD EPYC)."]}}